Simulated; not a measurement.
{"formula": "SrCa(O2)2", "space_group": "C2/m", "property": "lattice thermal conductivity", "of": {"temperature_K": 300}, "method": {"name": "harmonic phonons by finite displacements in r²SCAN", "program": "Our DFT code for the forces and phonopy 4.13 for the interpolation, with our own scripts for the force constants and sums", "known_error": "In our tests of r²SCAN, 11 of 136 crystals with a measured structure had an imaginary mode, and in 7 crystals whose lowest mode was at 20i to 73i cm⁻¹, VASP's lay within 9 cm⁻¹ of it."}, "notes": ["Wavevectors q are in the reciprocal axes of the conventional cell.", "The remaining notes are on the crystal's structure and ground state.", "The gap in r²SCAN is typically 20 to 30% too narrow, by our tests."], "values": {"conductivity_W_per_m_K": null}, "structure": {"cell": {"a": 6.164, "b": 4.777, "c": 5.591, "beta": 92.58}, "sites": [["Sr", "2a", 0, 0, 0], ["Ca", "2d", 0, 0.5, 0.5], ["O", "4i", 0.1102, 0, 0.452], ["O", "4i", 0.4127, 0, 0.0882]], "relaxed_in": "r²SCAN", "starting_structure": "a calculated one from the Open Quantum Materials Database"}, "ground_state": {"method": "r²SCAN", "program": "our DFT code", "energy_above_hull_meV_per_atom": 37, "magnetic_order": "none"}, "notes_on_the_results": {"notes": ["No conductivity was calculated, since the Boltzmann equation needs every phonon to be real.", "There are imaginary modes at 4 of the 14 wavevectors that were calculated. The lowest calculated mode is 62i cm⁻¹ at q = (1/2, 1/2, 1/2). It has 61% of its kinetic energy on Sr and 32% on O, and moves the atoms mostly along c. O moves furthest. So the crystal would distort at 0 K, unless zero-point motion prevents it. Heat can make such a structure stable, which harmonic phonons can't show.", "The remaining notes are on the crystal's structure and ground state.", "Another structure of this formula, one from OQMD in space group C2, lies 19 meV per atom below the crystal."]}, "run_times": {"this_property": ["Our DFT code, r²SCAN single point, 58 runs: from 9 s (6 atoms, 256 k-points) to 27 s (12 atoms, 128 k-points) on 4 vCPUs (AMD EPYC), summing to 18 min.", "Our DFT code, r²SCAN single point, 58 runs (24 atoms, 64 k-points): 9 to 20 s each on 16 vCPUs, summing to 13 min.", "Our DFT code, r²SCAN DFPT permittivity and Born charges with their ground state (6 atoms, 196 k-points, further k-points of its own for the field's response): 10 s on 16 vCPUs (AMD EPYC).", "phonopy, phonon spectrum and thermal properties from given force constants (6 atoms): 3 s on 4 vCPUs (AMD EPYC).", "phonopy, phonon density of states from given force constants (6 atoms): 2 s on 4 vCPUs (AMD EPYC).", "Together these used 4.8 vCPU-hours."]}}